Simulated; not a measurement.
{"formula": "BaGe4O9", "space_group": "P321", "property": "surface energy and band edges", "of": {"face": "(1 0 -1 0)", "terminations": ["GeO2, with GeO2 at 0.30 Å beneath it as cut", "2 O, with BaGe2O at 0.78 Å beneath it as cut"]}, "method": {"name": "r²SCAN on a slab, with HSE06 for the band edges that are marked so", "program": "dft", "known_error": "In our tests on ten faces, ionisation energies were on average 0.4 eV off in HSE06 and 0.8 in r²SCAN, and up to 1.1 and 1.7 too low (MgO), and seven faces' affinities 0.3 and 0.4 eV off on average, and up to 0.9 and 1.2; the surface energy is untested."}, "notes": ["The cut parts groups that share a corner in the crystal, and leaves the bridging O on only one of them. Such a face may bond again in a way that wasn't found, and lie much lower.", "The band edges are the crystal's own, and leave out the face's states in the gap, which either side may hold.", "The cut breaks 9.0 Ba–O (2.73 to 3.22 Å) and 7.2 Ge–O (1.74 to 1.88 Å) bonds per nm², for the two new faces together.", "The slab's two sides differ, so its energy and stress are their means, and any pair of numbers is in the order of the terminations.", "The slab is bare and stoichiometric. A learned potential (PET-OMat) chose its cut and starting positions, from which r²SCAN relaxed it, with its middle held. A reconstruction may have been missed.", "The remaining notes are on the crystal's structure and ground state.", "The gap in r²SCAN is typically 20 to 30% too narrow, by our tests."], "caution": "Some of these results are doubtful; see the notes after them.", "structure": {"cell": {"a": 11.65, "c": 4.755}, "sites": [["Ba", "3e", 0.332, 0, 0], ["Ge", "1a", 0, 0, 0], ["Ge", "2d", "1/3", "2/3", 0.101], ["Ge", "3f", 0.821, 0, 0.5], ["Ge", "6g", 0.1498, 0.6625, 0.5916], ["O", "3f", 0.5179, 0, 0.5], ["O", "6g", 0.0636, 0.1518, 0.2352], ["O", "6g", 0.1115, 0.7868, 0.6916], ["O", "6g", 0.182, 0.5884, 0.8752], ["O", "6g", 0.2502, 0.5137, 0.3256]], "relaxed_in": "r²SCAN", "starting_structure": "a calculated one from the Materials Project", "slab": {"atoms": 126, "thickness_A": 30.3, "surface_cell": {"a": 4.76, "b": 11.65, "gamma": 90.0}}}, "values": {"mean_surface_energy_J_per_m2": 1.32, "ionisation_energy_eV": [8.52, 8.27], "electron_affinity_eV": [4.48, 4.23], "ionisation_energy_hse06_eV": [9.36, 9.14], "electron_affinity_hse06_eV": [4.16, 3.94], "filled_surface_states_above_valence_top_eV": 1.31, "empty_surface_states_below_conduction_bottom_eV": 0.21, "mean_tensile_surface_stress_averaged_over_directions_N_per_m": 0.8, "outer_atoms_move_out_from_slab_middle_A": [{"O": {"least": -0.55, "greatest": 0.17}, "Ge": -0.82}, {"O": 0.38}]}, "ground_state": {"method": "r²SCAN", "program": "dft", "energy_above_hull_meV_per_atom": 0, "magnetic_order": "none"}, "notes_on_the_results": {"notes": ["Relaxing forms new Ge–O bonds of 1.90 Å in place of severed ones.", "It moves Ge atoms by up to 1.1 Å, so the values are of a face that has rearranged, and may no longer end as it was cut.", "The face's states suggest that broken Ge–O bonds are left dangling, and a face that rebonds can have a far lower energy and other band edges.", "Another cut of this face gives 1.28 J/m², as the mean of its two sides."]}, "run_times": {"this_property": ["The learned potential PET-OMat, first guess at the structure, which DFT may not use (42 atoms): 12 s on 4 vCPUs (AMD EPYC).", "The learned potential PET-OMat, screening and relaxations of candidate slabs, 6 runs: from 2.6 min (at most 128 atoms, 1 face) to 8.7 min (at most 128 atoms, 9 faces) on 16 vCPUs, summing to 27 min.", "r²SCAN single point, 21 runs: from 59 s (84 atoms, 6 k-points, cell with vacuum) to 73 min (126 atoms, 25 k-points, cell with vacuum) on 16 vCPUs, summing to 5.2 h.", "r²SCAN single point, 5 runs (42 atoms): from 43 s (25 k-points) to 73 s (30 k-points) on 4 vCPUs (AMD EPYC), summing to 5.0 min.", "r²SCAN single point, 9 runs (cell with vacuum): from 13 min (126 atoms, 36 k-points) to 2.4 h (210 atoms, 25 k-points) on 32 vCPUs (AMD EPYC), summing to 11 h.", "r²SCAN relaxation in a fixed cell, 7 runs (cell with vacuum): from 5.7 min (84 atoms, 8 k-points, 6 steps) to 68 min (126 atoms, 12 k-points, 5 steps) on 16 vCPUs (AMD EPYC), summing to 4.5 h.", "r²SCAN relaxation in a fixed cell, 2 runs (cell with vacuum): 58 min (126 atoms, 4 k-points, 27 steps) and 4.0 h (210 atoms, 12 k-points, 10 steps) on 32 vCPUs (AMD EPYC).", "r²SCAN single point with band energies, 2 runs (126 atoms, 10 k-points, bands at 22 k-points, cell with vacuum): 25 to 37 min each on 16 vCPUs (Intel Xeon).", "r²SCAN single point with band energies, 2 runs (42 atoms, bands at 1 k-point): 49 s (16 k-points) and 69 s (20 k-points) on 4 vCPUs (Intel Xeon).", "r²SCAN single point with band energies (210 atoms, 25 k-points, bands at 14 k-points, cell with vacuum): 2.8 h on 32 vCPUs (AMD EPYC).", "HSE06 single point with band energies (42 atoms, 16 k-points, bands at 1 k-point): 2.8 min on 16 vCPUs (Intel Xeon).", "HSE06 single point, 2 runs (84 atoms, 6 k-points, cell with vacuum): 80 min to 2.0 h each on 16 vCPUs.", "HSE06 single point (126 atoms, 4 k-points, cell with vacuum): 7.5 h on 32 vCPUs (Intel Xeon).", "Together these used 1061 vCPU-hours.", "These runs were for 8 cuts of its faces together."]}}